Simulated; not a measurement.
{"formula": "FeHP2O7", "space_group": "P2_1/c", "property": "surface energy and band edges", "of": {"face": "(0 0 1)", "termination": "H, with Fe at 0.13 Å beneath it as cut"}, "method": {"name": "r²SCAN+U (U = 2.5 eV on Fe) on a slab, with HSE06 for the band edges that are marked so", "program": "dft", "known_error": "Magnets with a gap are untested, and on ten faces of other crystals ionisation energies were on average 0.8 eV too low in r²SCAN and 0.4 eV off in HSE06, and up to 1.7 and 1.1 too low. No slab in those tests had a U."}, "notes": ["The slab was started in the crystal's magnetic order, and no other was tried at the face.", "The band edges are the crystal's own, and leave out the face's states in the gap.", "The moments are sizes, for each element's outermost atoms, however deep those lie. Each is within a sphere whose radius is about 0.4 of its atom's shortest bond, so a change in that bond at the face changes the value by that alone.", "The cut parts a slightly buckled plane of atoms, and a face that ends in the whole plane can have very different values.", "The cut breaks 9.7 Fe–O (1.95 to 2.17 Å) and 3.2 H–O (0.98 Å) bonds per nm², for the two new faces together.", "With a U, the d or f electrons at a face may have several states, and no other was sought.", "The slab is bare and stoichiometric. A learned potential (PET-OMat) chose its cut and starting positions, from which r²SCAN+U relaxed it, with its middle held. A reconstruction may have been missed.", "The remaining notes are on the crystal's structure and ground state.", "In our tests on oxides, the gap in r²SCAN with a U missed measured ones by 0.5 eV on average, and was about as often too wide as too narrow.", "r²SCAN+U can choose the wrong magnetic order, or give one to a crystal that really has none."], "caution": "Some of these results are doubtful; see the notes after them.", "structure": {"cell": {"a": 7.409, "b": 8.307, "c": 9.828, "beta": 124.71}, "sites": [["Fe", "4e", 0.0457, 0.1977, 0.0225], ["H", "4e", 0.3839, 0.1173, 0.4943], ["P", "4e", 0.061, 0.5096, 0.2388], ["P", "4e", 0.4247, 0.7175, 0.3054], ["O", "4e", 0.0032, 0.5036, 0.3664], ["O", "4e", 0.0718, 0.1592, 0.6887], ["O", "4e", 0.0896, 0.1208, 0.4057], ["O", "4e", 0.2699, 0.7303, 0.6285], ["O", "4e", 0.3053, 0.5794, 0.3389], ["O", "4e", 0.36, 0.1511, 0.1503], ["O", "4e", 0.4607, 0.6449, 0.9262]], "relaxed_in": "r²SCAN+U (U = 2.5 eV on Fe)", "starting_structure": "a calculated one from the Materials Project", "slab": {"atoms": 264, "thickness_A": 24.2, "surface_cell": {"a": 8.31, "b": 14.82, "gamma": 90.0}}}, "values": {"surface_energy_J_per_m2": 0.7, "ionisation_energy_eV": 9.77, "electron_affinity_eV": 6.83, "ionisation_energy_hse06_eV": 10.67, "electron_affinity_hse06_eV": 6.6, "gap_at_face_eV": 2.19, "filled_surface_states_above_valence_top_eV": 0.74, "tensile_surface_stress_averaged_over_directions_N_per_m": 0.7, "outer_atoms_move_out_from_slab_middle_A": {"H": -0.5}, "moment_within_spheres_of_topmost_atoms_μB": {"Fe": 3.83}, "their_moment_within_spheres_in_the_crystal_μB": {"Fe": 4.03}}, "ground_state": {"method": "r²SCAN+U", "program": "dft", "energy_above_hull_meV_per_atom": 6, "magnetic_order": "antiferromagnetic"}, "notes_on_the_results": {"notes": ["Relaxing forms new H–O bonds of 1.02 Å in place of severed ones.", "It moves Fe atoms by up to 2.1 Å, so the values are of a face that has rearranged, and may no longer end as it was cut.", "The remaining notes are on the crystal's structure and ground state.", "The crystal lies 6 meV per atom above another structure of this formula, one from the Materials Project in space group P2_1/c too but with its atoms arranged differently."]}, "run_times": {"this_property": ["The learned potential PET-OMat, first guess at the structure, which DFT may not use (88 atoms): 14 s on 4 vCPUs (Intel Xeon).", "The learned potential PET-OMat, screening and relaxations of candidate slabs, 7 runs: from 16 s (at most 96 atoms) to 25 min (at most 200 atoms, 7 faces) on 16 vCPUs, summing to 56 min.", "r²SCAN+U relaxation in a fixed cell, 5 runs (4 k-points, spin-polarised, cell with vacuum): from 67 s (88 atoms, 9 steps) to 6.8 min (264 atoms, 9 steps) on 16 vCPUs (AMD EPYC), summing to 20 min.", "r²SCAN+U single point, 9 runs (spin-polarised): from 19 s (88 atoms, 18 k-points) to 8.0 min (264 atoms, 6 k-points, cell with vacuum) on 16 vCPUs, summing to 21 min.", "r²SCAN+U single point with band energies, 3 runs (spin-polarised): from 14 s (88 atoms, 8 k-points, bands at 1 k-point) to 26 min (264 atoms, 6 k-points, bands at 14 k-points, cell with vacuum) on 16 vCPUs, summing to 43 min.", "HSE06 single point with band energies (88 atoms, 6 k-points, bands at 3 k-points, spin-polarised): 72 s on 32 vCPUs (AMD EPYC).", "HSE06 single point (176 atoms, 2 k-points, spin-polarised, cell with vacuum): 7.8 min on 16 vCPUs (Intel Xeon).", "Together these used 40 vCPU-hours.", "These runs were for 3 cuts of its faces together."]}}